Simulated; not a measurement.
{"formula": "LaRh2AsP", "space_group": "P4/nmm", "property": "optical response and colour of a metal", "method": {"name": "r²SCAN", "program": "dft", "known_error": "In our tests on 21 metals, its reflectance near 633 nm missed the measured one by 4 percentage points in the median, but by 19 to 28 in copper, TiN and AuAl₂, and in an earlier test by 38 in VN."}, "notes": ["The spectrum is that of independent particles, without local fields or spin–orbit coupling. The free electrons' damping isn't calculated, but taken as 0.1 eV. The transitions between bands are smeared by 0.1 eV, and their lifetimes, which would smooth peaks and dips, are left out.", "A reflectance is a flat surface's at normal incidence, and the colour is that of its mirror reflection in daylight. They and ε are means over polarisations. The film is free-standing and has that mean ε, and the sunlight is AM1.5G. The sphere is far smaller than the wavelength, and a value for a range is a mean over photon energy.", "These are the figures of the magnetic order that is given, and can change much with that order. The plasma energy and colour can be far off if the moments are false. r²SCAN misplaces the f levels of La, so the transitions from or to them are unreliable.", "The lowest plasmon is taken as the first energy at which ε₁ rises through zero with an ε₂ under 2, or under 5 if that zero is sharp. The strongest peak of energy loss can lie far higher. Over 8 eV ε₁ often grazes zero, so the plasmon can be many eV wide, and another zero could have counted. Its energy hasn't been tested against measurement."], "caution": "The crystal's structure or ground state is in some doubt; see the notes after the results.", "structure": {"origin_choice": 2, "cell": {"a": 4.262, "c": 9.771}, "sites": [["La", "2c", 0.25, 0.25, 0.2501], ["Rh", "2a", 0.75, 0.25, 0], ["Rh", "2c", 0.25, 0.25, 0.6291], ["As", "2b", 0.75, 0.25, 0.5], ["P", "2c", 0.25, 0.25, 0.8707]], "relaxed_in": "r²SCAN", "starting_structure": "a calculated one from the Open Quantum Materials Database"}, "values": {"unscreened_plasma_energy_of_free_electrons_eV": 3.5, "least_unscreened_plasma_energy_over_polarisations_eV": 2.32, "polarisation_of_plasmon_and_onset": "across c", "lowest_plasmon_eV": 16.71, "interband_onset_eV": null, "reflectance_percent": {"450 nm": 41, "550 nm": 44, "633 nm": 49, "650 nm": 49}, "permittivity_at_633_nm": {"ε1": 0.66, "ε2": 15}, "interband_ε2": {"0.5 eV": 62, "0.75 eV": 39, "1 eV": 27, "1.25 eV": 23, "1.5 eV": 19, "2 eV": 14, "3 eV": 11, "5 eV": 9.6}, "colour_CIELAB": {"L*": 73, "a*": 1, "b*": 5, "C*": 5}, "sunlight_absorbed_by_an_opaque_piece_percent": 47, "daylight_through_a_10_nm_film_percent": 33, "width_of_hyperbolic_range_eV": 0.0, "absorption_of_a_small_sphere_in_water_um2_per_um3": {"400 to 700 nm": 17, "700 to 1350 nm": 7.0}, "mean_interband_ε2_from_800_to_2500_nm": 32}, "ground_state": {"method": "r²SCAN", "program": "dft", "energy_above_hull_meV_per_atom": 116, "magnetic_order": "ferromagnetic", "kind_of_order_is_decided_in_this_method": false}, "notes_on_the_results": {"notes": ["The free electrons' plasma energy is 3.50 eV (4.0 across c and 2.3 along c). The plasmon is given for light polarised across c, where the crystal conducts best. That polarisation's ε₁ first rises through zero at 1.55 eV, but with an ε₂ of 16 that is too damped to count as a plasmon. The lowest zero that is sharp, or has little loss, is the plasmon at 16.71 eV.", "For light polarised across c, the ε₂ of the transitions between bands is already over 1 at 0.3 eV, the lowest energy that is looked at, so no onset is given. A clear window, in which it stays under 1 just above the plasmon, is looked for only where the plasmon lies under 5 eV.", "At 633 nm, by axis, ε is 2.1 + 15i across c and −2.3 + 15i along c. Depending on the polarisation, it reflects 47% across c and 52% along c, a contrast of 5 points.", "The absorption of a small sphere of it in water has no strong, clear peak between 0.5 and 5 eV, but rises to 45 μm² per μm³ by 5 eV. The sphere's plasmon needs ε₁ near −3.5 and a small ε₂.", "From 5.90 eV to 6.59 eV, ε₁ is negative for one polarisation and positive for another, and that is the widest of several such stretches. But to count as hyperbolic it has to be larger in size than ε₂ in both, and no such range is 0.05 eV wide. Within that stretch it comes nearest at 6.04 eV, where ε is 1.2 + 8.1i across c and −0.66 + 8.1i along c.", "The remaining notes are on the crystal's structure and ground state.", "The magnetic order is undecided, since the lowest states are too close to rank with confidence. DFT often gives a metal weak moments that the real one lacks, so this one's may not be real.", "The ground state leaves out spin–orbit coupling, which is strong on Rh, and can change or remove the moments, and with them the order and any gap."]}, "run_times": {"this_property": ["r²SCAN single point with independent-particle optics (10 atoms, 512 k-points, 165 bands, k·p interpolation between the k-points, spin-polarised): 1.8 min on 16 vCPUs (AMD EPYC)."]}}